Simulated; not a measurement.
{"formula": "AgCl", "space_group": "Fm-3m", "property": "the elastic constants, and the bulk, shear and Young's moduli", "method": {"name": "small strains, starting from the crystal as relaxed in AM05", "program": "VASP 6.6.1", "run_in": "AM05", "as_run": ["VASP strained the relaxed crystal, in AM05."], "in_general": "The cell is strained slightly along each independent direction, its atoms are relaxed, and the elastic constants are read from the stresses, in the ground state's own method and magnetic order. The moduli are Hill's means for a dense polycrystal at 0 K. They say how a perfect crystal gives at first, and nothing of when it yields or breaks. Our DFT code, VASP or ABINIT gives the forces and stresses, and our own scripts fit the constants to them. Outside our DFT code they also relax the atoms, and they correct VASP's stress for its cutoff."}, "notes": ["VASP strained the relaxed crystal, in AM05."], "structure": {"cell": {"a": 5.484}, "sites": [["Ag", "4a", 0, 0, 0], ["Cl", "4b", 0.5, 0.5, 0.5]], "relaxed_in": "AM05", "starting_structure": "a measured one from the Crystallography Open Database"}, "values": {"bulk_modulus_in_GPa": 50, "shear_modulus_in_GPa": 7, "Young's_modulus_in_GPa": 21}, "notes_on_the_results": {"notes": ["Elastic constants in GPa (atoms relaxed under strains of about 1%): C₁₁ = 64.7, C₁₂ = 42.8, C₄₄ = 5.5.", "A polycrystal, by Hill's mean: bulk modulus 50.1 GPa, shear modulus 7.3 GPa, Young's modulus 20.9 GPa, Poisson's ratio 0.43."]}, "run_times": {"this_calculation": ["The learned potential PET-OMat, finite-difference Hessian to precondition DFT's relaxation, 2 runs (2 atoms): 2 s each on 4 vCPUs (AMD EPYC).", "VASP, AM05 relaxation in a fixed cell for the elastic constants, 2 runs (2 atoms, 11×11×11 k-mesh, 1 step): 24 s each on 16 vCPUs (AMD EPYC).", "Together these used 13 vCPU-minutes."]}}